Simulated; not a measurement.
{"material": "amorphous Sn₇₉Al₂₁ oxide", "family": "amorphous oxide semiconductors", "design": {"base": "Sn", "second": "Al", "second_percent": 21, "third": null, "third_percent": 0, "fourth": null, "fourth_percent": 0}, "nominal_atomic_percent": {"Al": 7.25, "O": 65.46, "Sn": 27.29}, "method": "One cell of this glass, which learned potentials quenched from the melt and DFT then relaxed. One cell's values scatter about the glass's. Springs kept the hot anions from pairing. So fast a quench leaves more disorder than a real glass has, and the composition may really crystallise or unmix. VASP then calculated the cells in r²SCAN+rVV10 at one k-point, without spin. A cell counts as relaxed if no force is over 0.15 eV/Å. A learned potential proposes how the ions follow a strain or a field, and directions in which it slides are pinned. That can leave one cell's modulus a fifth too high. The moduli are Voigt's averages, an upper bound. Neighbours are counted within 1.32 times the cation's usual distance to its three nearest anions, and their means are over the cations. The mean bond length averages each kind of bond's median. The formation energy is from the elements' crystals and molecules, whose runs had their own cutoff and k-meshes, with no correction. The electrons' responses are plain r²SCAN's. The spectrum is of independent electrons on a finer mesh, with the empty bands raised by HSE06's shift. Tauc's line is fitted where α is 30,000 to 200,000 per cm, and no gap is given where it ends well below the cells' lowest transitions. The index is at 633 nm, from ε∞ in a finite field, with that spectrum's dispersion.", "check_against_measurements": {"summary": "Against measurements on dense films and bulk glasses of oxides and oxynitrides, this method's mean error, and its root-mean-square error in a change, were: density 1% low and 5% (45 cases); Young's modulus 18% low and 21% (29 cases); index 1% high and 3% (34 cases); dielectric constant κ 3% low and 37% (76 cases); Tauc gap 13% low and 23% (31 cases, and 1 with no value). Over amorphous materials of all sorts, they were 1% high and 2% for 50 bond lengths, and 1% high and 13% for 53 coordination numbers. No formation energy or thermal conductivity was compared.", "properties": {"density": {"bar": "met", "least_change_taken_as_resolved": "12%"}, "Young's modulus": {"bar": "missed, with an error in a change of 21% (23% among films), against a bar of 11% and 64% for predicting no change", "least_change_taken_as_resolved": "26%"}, "refractive index": {"bar": "missed, with an error in a change of 4.1% among films, against a bar of 3.5% and 19% for predicting no change", "least_change_taken_as_resolved": "7%"}, "dielectric constant κ": {"bar": "missed, with an error in a change of 37% (45% among films), against a bar of 15% and 90% for predicting no change", "least_change_taken_as_resolved": "57%"}, "mean bond length": {"bar": "missed, with an error in a change of 2.7% among films, against a bar of 2% and 22% for predicting no change", "least_change_taken_as_resolved": "4%"}, "mean coordination number": {"bar": "missed, with an error in a change of 13% (15% among films), against a bar of 10% and 69% for predicting no change", "least_change_taken_as_resolved": "17%"}}}, "atoms_in_the_cell": {"Al": 8, "O": 68, "Sn": 28}, "density_g_per_cm3": 6.028, "youngs_modulus_gpa": 113.592, "mean_coordination": 5.528, "mean_bond_length_angstrom": 2.016, "formation_energy_ev_per_atom": -2.017, "bulk_modulus_gpa": 115.297, "shear_modulus_gpa": 42.519, "failures": [], "structure_from_the_learned_potential": {"cubic_cell_side_angstrom": 10.86, "positions_angstrom": {"Al": [[0.946, 0.696, 5.422], [6.712, 0.792, 3.465], [7.327, 7.236, 8.383], [4.541, 5.018, 10.262], [10.413, 7.74, 6.165], [1.539, 3.584, 4.07], [7.441, 8.998, 5.361], [0.04, 3.856, 6.26]], "O": [[3.368, 6.581, 4.399], [1.266, 6.374, 10.271], [7.639, 5.513, 7.93], [6.492, 5.33, 4.735], [0.602, 0.058, 8.716], [0.801, 7.498, 4.917], [10.138, 3.366, 1.537], [9.047, 0.619, 8.047], [10.166, 8.51, 10.418], [8.953, 3.664, 6.195], [6.76, 10.185, 6.519], [3.254, 3.743, 3.453], [10.064, 6.052, 1.472], [10.082, 8.347, 2.513], [1.044, 9.964, 4.076], [3.239, 0.881, 2.045], [4.473, 10.779, 7.591], [9.098, 0.304, 10.544], [4.652, 2.195, 0.154], [10.123, 6.002, 6.515], [7.282, 7.384, 6.412], [9.269, 8.755, 5.34], [8.866, 2.939, 9.246], [10.661, 0.3, 2.178], [6.08, 8.221, 4.382], [1.787, 4.157, 5.769], [6.358, 1.97, 8.042], [0.304, 2.013, 6.566], [0.637, 2.435, 10.259], [5.694, 2.287, 2.853], [3.047, 0.472, 10.149], [8.913, 6.089, 4.058], [2.239, 3.981, 0.699], [10.628, 8.145, 7.852], [6.193, 10.726, 9.993], [7.163, 1.764, 5.047], [7.465, 2.104, 0.444], [3.547, 4.105, 9.105], [0.336, 4.088, 8.007], [7.928, 8.921, 8.636], [2.32, 7.075, 1.831], [3.963, 6.63, 10.035], [1.51, 9.476, 0.619], [7.43, 7.825, 1.934], [4.532, 5.535, 6.988], [2.526, 2.029, 8.108], [10.641, 3.474, 4.429], [1.95, 10.293, 6.305], [4.342, 9.024, 0.71], [6.159, 4.285, 10.094], [4.568, 4.729, 1.144], [7.714, 6.716, 10.146], [2.802, 8.772, 8.978], [10.065, 0.577, 4.955], [5.605, 7.781, 8.421], [9.917, 5.328, 9.919], [1.227, 5.088, 3.048], [2.002, 6.265, 7.468], [1.915, 1.739, 4.303], [7.727, 10.145, 3.934], [5.083, 0.426, 4.544], [3.964, 8.205, 6.326], [4.334, 2.621, 5.862], [8.367, 1.582, 2.893], [7.48, 4.623, 1.669], [5.957, 10.594, 2.068], [5.195, 6.669, 2.574], [3.427, 9.29, 3.312]], "Sn": [[1.768, 10.415, 2.259], [0.328, 6.126, 8.498], [10.797, 6.587, 3.259], [3.227, 3.796, 7.107], [2.704, 2.516, 10.177], [9.72, 9.961, 3.648], [8.975, 7.574, 0.688], [3.921, 1.884, 3.797], [5.106, 6.701, 5.39], [8.185, 5.51, 5.972], [9.038, 2.276, 4.695], [4.657, 0.201, 0.528], [2.565, 7.925, 0.053], [10.651, 2.026, 8.498], [2.517, 8.617, 4.951], [7.145, 6.077, 2.906], [3.651, 7.139, 8.081], [0.386, 4.627, 0.494], [7.615, 1.33, 9.417], [9.432, 1.609, 1.167], [5.73, 1.183, 6.358], [6.038, 3.312, 1.176], [2.555, 10.719, 8.246], [6.009, 9.699, 8.303], [5.293, 8.715, 2.523], [9.794, 9.775, 8.98], [3.333, 5.56, 2.561], [8.039, 4.705, 9.719]]}}, "structure_relaxed_by_dft": {"cubic_cell_side_angstrom": 10.843, "positions_angstrom": {"Al": [[0.946, 0.698, 5.407], [6.707, 0.794, 3.456], [7.318, 7.226, 8.386], [4.527, 5.011, 10.253], [10.394, 7.702, 6.144], [1.518, 3.582, 4.047], [7.434, 8.978, 5.346], [0.02, 3.899, 6.242]], "O": [[3.363, 6.573, 4.398], [1.284, 6.349, 10.27], [7.659, 5.512, 7.934], [6.472, 5.302, 4.719], [0.603, 0.053, 8.692], [0.8, 7.472, 4.902], [10.126, 3.358, 1.563], [9.04, 0.613, 8.037], [10.186, 8.455, 10.372], [8.922, 3.652, 6.201], [6.745, 10.168, 6.491], [3.249, 3.757, 3.467], [10.016, 6.046, 1.46], [10.063, 8.341, 2.498], [1.041, 9.941, 4.066], [3.24, 0.905, 2.038], [4.467, 10.768, 7.583], [9.069, 0.259, 10.552], [4.661, 2.187, 0.139], [10.123, 5.952, 6.479], [7.259, 7.364, 6.403], [9.254, 8.725, 5.321], [8.857, 2.935, 9.216], [10.657, 0.31, 2.169], [6.082, 8.193, 4.37], [1.767, 4.169, 5.736], [6.352, 1.955, 8.031], [0.282, 2.029, 6.528], [0.614, 2.414, 10.254], [5.692, 2.293, 2.851], [3.034, 0.46, 10.143], [8.89, 6.081, 4.049], [2.222, 3.937, 0.725], [10.63, 8.102, 7.827], [6.193, 10.704, 9.982], [7.155, 1.759, 5.044], [7.473, 2.119, 0.437], [3.532, 4.092, 9.106], [0.379, 4.081, 7.992], [7.936, 8.904, 8.61], [2.291, 7.074, 1.847], [3.96, 6.627, 10.032], [1.488, 9.466, 0.628], [7.402, 7.837, 1.927], [4.544, 5.525, 6.99], [2.48, 2.028, 8.102], [10.602, 3.493, 4.414], [1.948, 10.284, 6.29], [4.333, 9.007, 0.708], [6.143, 4.287, 10.073], [4.547, 4.71, 1.15], [7.713, 6.716, 10.141], [2.775, 8.755, 8.959], [10.05, 0.567, 4.945], [5.6, 7.782, 8.416], [9.915, 5.289, 9.898], [1.211, 5.074, 3.012], [2.033, 6.2, 7.478], [1.901, 1.743, 4.28], [7.707, 10.118, 3.916], [5.072, 0.434, 4.531], [3.952, 8.199, 6.321], [4.298, 2.625, 5.877], [8.362, 1.569, 2.887], [7.466, 4.627, 1.654], [5.961, 10.588, 2.057], [5.181, 6.659, 2.555], [3.438, 9.276, 3.31]], "Sn": [[1.777, 10.417, 2.257], [0.339, 6.113, 8.5], [10.767, 6.573, 3.242], [3.175, 3.824, 7.108], [2.69, 2.5, 10.178], [9.7, 9.95, 3.631], [8.96, 7.597, 0.692], [3.917, 1.906, 3.796], [5.1, 6.69, 5.391], [8.156, 5.49, 5.965], [9.028, 2.268, 4.697], [4.659, 0.199, 0.519], [2.55, 7.918, 0.063], [10.651, 2.031, 8.467], [2.512, 8.603, 4.939], [7.127, 6.077, 2.897], [3.655, 7.136, 8.079], [0.384, 4.619, 0.516], [7.616, 1.327, 9.403], [9.432, 1.606, 1.155], [5.708, 1.191, 6.345], [6.029, 3.307, 1.171], [2.554, 10.705, 8.232], [6.019, 9.697, 8.279], [5.301, 8.709, 2.512], [9.794, 9.759, 8.971], [3.326, 5.561, 2.559], [8.03, 4.696, 9.728]]}}, "run_times": ["melt and quench on the learned potential PET-MAD-S 1.6, 2 runs (101 to 104 atoms): 5,962 to 11,098 s each on 4 vCPUs (AMD EPYC).", "r²SCAN+rVV10 relaxation in VASP, 6 runs (96 to 104 atoms): 336 to 816 s each on 16 vCPUs (AMD EPYC, Intel Xeon).", "r²SCAN response to a field in VASP, 4 runs (96 to 101 atoms): 1,099 to 2,989 s each on 16 vCPUs (AMD EPYC, Intel Xeon).", "r²SCAN+rVV10 force constants in VASP, 4 runs (96 to 101 atoms): 605 to 1,065 s each on 16 vCPUs (AMD EPYC, Intel Xeon).", "r²SCAN+rVV10 elastic constants in VASP, 6 runs (96 to 104 atoms): 935 to 1,551 s each on 16 vCPUs (AMD EPYC).", "HSE06 levels in VASP, 4 runs (96 to 101 atoms): 199 to 306 s each on 16 vCPUs (AMD EPYC).", "r²SCAN optical spectrum in VASP, 4 runs (96 to 101 atoms): 1,275 to 2,561 s each on 16 vCPUs (AMD EPYC, Intel Xeon).", "melt and quench on the learned potential PET-MAD-S 1.6 (with VASP's single points, to correct its pressure), 4 runs (96 to 101 atoms): 2,734 to 4,156 s each on 16 vCPUs (AMD EPYC, Intel Xeon)."]}